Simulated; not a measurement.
{"step": "Al(EtCp)Cl2* → AlCl2* + (EtCp)*", "abbreviations": {"EtCp": "ethylcyclopentadienyl, C7H9"}, "face": "Ni₂Al₃(10-11)", "about": "Part of a network of reactions for the thermal atomic layer deposition of Ni2Al3 on itself. The slab was cut from the crystal at rev-vdW-DF2's lattice (a = 4.023, c = 4.895 Å), and is 8.5 Å thick, with its lowest 56% of atoms held and Al outermost. In rev-vdW-DF2 it had the lowest surface energy of 27 endings of 9 low-index faces that aren't polar, each in its smallest cell, at chemical potentials midway between those of the film's equilibria with its two neighbouring solids. In rev-vdW-DF2's tests of this slab with Cl, CO and an adatom, a finer k-mesh than the energies' moved an energy of adsorption by up to 0.01 eV (0.9%), a wider cell (where the site was the same) by 0.01 eV (0.9%), and more held layers by 0.04 eV (2.9%), where the percentages are of those energies' mean size.", "method": "Plane-wave PAW DFT in our DFT code. rev-vdW-DF2 made the structures and vibrations, from starts that learned potentials proposed, and r²SCAN+rVV10, optB88-vdW and RPBE are single points on those structures. optB88-vdW is close kin to rev-vdW-DF2, so their agreement shows little, and RPBE has no dispersion, so it binds large fragments too weakly. A star marks what is adsorbed. Each fragment is alone in its cell on a clean face, where a film that grows is crowded and rough. Energies are electronic, with no zero-point energy unless they say so. The slab is Al96Ni48, with its lowest 80 atoms held, in a cell of 1.93 nm² by 27.5 Å, with a dipole correction. Its k-mesh is 2×2 shifted for structures and 3×3 for energies, which are extrapolated from a Gaussian smearing of 0.2 eV. Each energy had a search for lower electronic states. rev-vdW-DF2's also tested for a magnet, and the other methods have spin only where it found one. Wavenumbers are with the slab held still, so by the reduced mass the stretch of a bond to one of its atoms is too low, by up to about half where that atom is much the lighter. Reactants and products are each at their lowest found, and apart, from runs that aren't among those timed here. Free molecules and solids were relaxed in rev-vdW-DF2 too, in cells and meshes of their own, and each method has one cutoff for them and the slab. Atoms count as bonded within 1.22 times the sum of their covalent radii plus 0.1 Å, and hollows of different stacking aren't told apart.", "search": "The learned potential PET-MAD began 32 scans, and refined the lowest, which it also tried at 24 other places. Another learned potential climbed from 32 copies of the lowest tops. DFT tried 4 of the lowest paths, and a lower one may exist. Moves between sites and conformers are taken to be faster than the step. One calculator jumped between all these structures, which is the likely cause of any warning on its trajectory's energy.", "known_errors": ["Against 15 barriers of small molecules on Ru, Rh, Ir and NiAl, derived from measurements (three are those of functionals that match molecular beams, one of them RPBE), the mean absolute error was 0.41 eV (46% of the mean size) in rev-vdW-DF2, 0.50 (55%) in r²SCAN+rVV10, 0.35 (39%) in optB88-vdW and 0.16 (18%) in RPBE. On average rev-vdW-DF2 put the 7 from the gas 0.56 eV (77%) too low, the 5 splittings on the surface 0.29 eV (31%) too low and the 3 recombinations 0.28 eV (22%) too high. In rev-vdW-DF2, 29 differences between them of over 0.2 eV (0.87 on average) were 58% off, and 86% had the right sign. So rev-vdW-DF2 missed our pass mark (0.2 eV and 25%, with differences under 50% off and 85% right in sign). RPBE met it. Trends between faces are barely tested. No measured case had a halogen, a precursor or a large ligand, or was on Mo or a silicide.", "In all 26 whole reactions that were checked against tabulated enthalpies (of metal halides, carbonyls and RuO₄), all four methods put the way from the gaseous precursor to the film too far uphill, by a mean 1.6 to 1.9 eV a molecule (47% to 57% of the mean size). Their spread doesn't show this error, and how it's shared among the steps is unknown.", "A random 162 steps were searched again on PET-MAD alone, about three times as hard and from another seed. In rev-vdW-DF2 its top was over 0.1 eV lower (about 14% of a typical barrier) in 24, and that much higher in 11. Only 10 of the lower ones were converged saddles that lead to the products, and those were at most 0.5 eV lower.", "As a test of the program alone, VASP made r²SCAN+rVV10 single points on the same structures for 1099 steps of smaller fragments without spin. Its barriers differed from our DFT code's by a mean 0.004 eV (0.6% of their mean size), and by at most 0.03."], "outcome": "The top is a saddle that was converged on DFT's forces, with a negative curvature along its mode. DFT relaxations from its two sides gave the structures before and after it. Those could stop at 0.05 eV/Å, so either may be a shelf and no true minimum.", "top_above_the_reactants_eV": {"rev-vdW-DF2": 0.46, "r²SCAN+rVV10": 0.46, "optB88-vdW": 0.51, "RPBE": 0.71, "range": "0.25 eV, 47% of their mean size (0.05 eV without RPBE)"}, "top_above_the_free_molecule_eV": {"rev-vdW-DF2": -2.06, "r²SCAN+rVV10": -2.02, "optB88-vdW": -2.18, "RPBE": -0.55, "range": "1.63 eV, 96% of their mean size (0.16 eV without RPBE)", "signs": "agree"}, "reaction_energy_eV": {"rev-vdW-DF2": -0.31, "r²SCAN+rVV10": -0.2, "optB88-vdW": -0.3, "RPBE": -0.26, "range": "0.11 eV, 41% of their mean size (0.11 eV without RPBE)", "signs": "agree"}, "rates": {"about": "By transition-state theory, at kT/h over the highest in free energy of the top and the two sides, with no tunnelling, diffusion or count of equivalent paths. Where two fragments meet, a constant is per site, and is to be multiplied by both coverages. The adsorbate's atoms vibrate harmonically on a rigid slab, with imaginary modes and those under 50 cm⁻¹ raised to that, which understates the entropy of what is loosely bound.", "°C": [200, 300, 400], "forward": {"rev-vdW-DF2_zero_point_change_to_the_top_eV": -0.06, "rev-vdW-DF2_prefactor_over_the_top_at_300_°C_per_s": "4.4e+11", "log10_rate_constant_per_s": {"rev-vdW-DF2": [7.4, 8.1, 8.7], "r²SCAN+rVV10": [7.3, 8.1, 8.6], "optB88-vdW": [6.8, 7.7, 8.3], "RPBE": [4.6, 5.9, 6.7], "range": [2.8, 2.2, 2.0], "range_without_RPBE": [0.6, 0.4, 0.4]}}, "backward": {"rev-vdW-DF2_zero_point_change_to_the_top_eV": -0.02, "rev-vdW-DF2_prefactor_over_the_top_at_300_°C_per_s": "2.9e+12", "log10_rate_constant_per_s": {"rev-vdW-DF2": [4.4, 5.9, 6.8], "r²SCAN+rVV10": [5.6, 6.8, 7.7], "optB88-vdW": [4.1, 5.5, 6.6], "RPBE": [2.2, 4.0, 5.3], "range": [3.4, 2.8, 2.4], "range_without_RPBE": [1.5, 1.3, 1.1]}}, "from_the_gas": {"about": "Of an ideal gas that is trapped at every collision, and then either leaves or takes this step, on 15 sites a nm².", "collisions_per_site_and_s_at_10_Pa": [5800.0, 5300.0, 4900.0], "log10_chance_per_collision": {"rev-vdW-DF2": [0.0, 0.0, 0.0], "r²SCAN+rVV10": [0.0, 0.0, 0.0], "optB88-vdW": [0.0, 0.0, 0.0], "RPBE": [-0.1, -0.6, -1.2], "range": [0.1, 0.6, 1.2], "range_without_RPBE": [0.0, 0.0, 0.0]}}}, "in_rev-vdW-DF2": {"apart": {"Al(EtCp)Cl2*": "Al to 1 Al; Cl to 1 Al (×2)", "AlCl2*": "Al to 2 Al; Cl to 1 Al", "(EtCp)*": "C to 1 Al (×3)"}, "along_the_path": {"before": {"eV_against_the_top_on_the_structures_mesh": -0.34, "parting_Al1–C16_Å": 1.98, "bonded": "Al to 4 Al; C to 1 Al (×3); Cl to 1 Al (×2)"}, "top": {"eV_against_the_top_on_the_structures_mesh": 0.0, "parting_Al1–C16_Å": 2.48, "bonded": "Al to 3 Al; C to 1 Al (×3); Cl to 1 Al"}, "after": {"eV_against_the_top_on_the_structures_mesh": -0.54, "parting_Al1–C16_Å": 4.44, "bonded": "Al to 2 Al; C to 1 Al (×4); Cl to 1 Al"}}, "at_the_top": {"bonds_to_the_slab_Å": {"Al1–Al(s)": [2.54, 3.0, 3.0], "C10–Al(s)": [2.09], "C12–Al(s)": [2.03], "C14–Al(s)": [2.12], "Cl18–Al(s)": [2.41]}, "own_bonds_Å": {"C2–C6": 1.52, "C6–C9": 1.5, "C9–C10": 1.47, "C10–C12": 1.55, "C12–C14": 1.57, "Al1–C16": 2.48, "C9–C16": 1.38, "C14–C16": 1.51, "Al1–Cl18": 2.34, "Al1–Cl19": 2.15}, "bader_charge_e": -2.64, "bader_charges_e": {"Al1": 1.03, "C2": 0.03, "C6": 0.04, "C9": -0.04, "C10": -0.54, "C12": -0.58, "C14": -0.59, "C16": -0.28, "Cl18": -0.89, "Cl19": -0.81}, "work_function_eV": {"clean": 3.88, "with_it": 4.11}, "largest_move_of_a_slab_atom_Å": 0.36, "wavenumbers_cm-1": "85i 48 50 61 82 98 113 119 146 166 168 178 217 227 271 305 339 402 434 472 538 567 603 646 723 751 798 852 871 921 941 976 998 1001 1044 1051 1109 1159 1205 1214 1239 1272 1347 1365 1393 1438 1451 1496 2865 2886 2907 2935 2937 2948 2956 2995 3011", "structure_Å": "Al1 0.00 0.00 2.25; C2 1.19 3.93 3.81; H3 0.51 3.93 2.94; H4 1.11 4.91 4.30; H5 0.82 3.18 4.51; C6 2.63 3.66 3.38; H7 2.98 4.46 2.69; H8 3.31 3.74 4.26; C9 2.91 2.34 2.74; C10 4.20 2.04 2.11; H11 5.05 2.50 2.64; C12 4.27 0.49 2.00; H13 4.91 0.07 2.81; C14 2.79 0.00 2.20; H15 2.73 -0.87 2.87; C16 2.10 1.22 2.77; H17 1.27 1.21 3.49; Cl18 -1.52 1.76 2.47; Cl19 -0.04 -0.99 4.16; Al(s) -0.57 -1.00 -0.02; Al(s) -1.18 1.71 0.09; Al(s) 2.18 -0.50 0.24; Al(s) 4.23 2.82 0.17; Al(s) 5.00 0.00 0.17"}}, "notes": ["Whatever has over nine atoms other than H is in a wider cell than the rest. Each energy is taken against its own cell's clean slab.", "No barrier was sought between the gas and its adsorbed state."], "run_times": ["a search for a fragment's poses with the learned potential PET-MAD (163 atoms): 2,316 s on 16 vCPUs (Intel Xeon).", "a search for a step's saddles with the learned potential PET-MAD (163 atoms): 3,292 s on 16 vCPUs (Intel Xeon).", "rev-vdW-DF2 search for a saddle and its ends in our DFT code, with the learned potential PET-MAD choosing the steps, 2 runs (163 atoms): 1,219 to 12,335 s each on 16 vCPUs (Intel Xeon).", "rev-vdW-DF2 relaxation of a slab in our DFT code (144 atoms): 128 s on 16 vCPUs (Intel Xeon).", "rev-vdW-DF2 single point on a slab in our DFT code, with a search for lower electronic states, 2 runs (144 atoms): 99 to 707 s each on 16 vCPUs (AMD EPYC, Intel Xeon).", "r²SCAN+rVV10 single point on a slab in our DFT code, with a search for lower electronic states, 2 runs (144 to 163 atoms): 380 to 680 s each on 16 vCPUs (Intel Xeon).", "optB88-vdW single point on a slab in our DFT code, with a search for lower electronic states, 2 runs (144 to 163 atoms): 102 to 255 s each on 16 vCPUs (AMD EPYC, Intel Xeon).", "RPBE single point on a slab in our DFT code, with a search for lower electronic states, 2 runs (144 to 163 atoms): 76 to 346 s each on 16 vCPUs (AMD EPYC, Intel Xeon).", "searches for saddles and their ends with a learned potential, and not DFT (163 atoms): 22 s on one shared H100.", "a run of our DFT code that needed more memory (163 atoms): 357 s on 16 vCPUs (AMD EPYC).", "rev-vdW-DF2 single point on a slab in our DFT code, with a search for lower electronic states (163 atoms): 307 s on 32 vCPUs (AMD EPYC).", "rev-vdW-DF2 force constants of an adsorbate by finite differences in our DFT code, 4 runs (163 atoms): 1,343 to 3,968 s each on 16 vCPUs (AMD EPYC, Intel Xeon)."]}